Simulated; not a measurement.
{"formula": "Sr2BiSnS5", "space_group": "Cmc2_1", "property": "relaxed structure and formation energy", "method": {"name": "r²SCAN+rVV10", "program": "dft"}, "notes": ["A learned potential took the relaxation's first steps, and DFT finished it. No distortion of lower symmetry was looked for, except any that an order of spins or orbitals brings, so the crystal may be unstable against one.", "The values with spin–orbit coupling rest on a further run, with no atom moved. All the others leave it out. In our tests on four compounds of Pb, formation energies lay 0.12 eV per atom below measured enthalpies on average without the coupling, and 0.03 below with it.", "The hull is built from a list of measured and predicted phases of these elements, in the same method. Most of those were relaxed by a learned potential and then loosely by DFT, which in a few left the potential's cell as it was.", "Without spin–orbit coupling, which lowers free atoms of Tl, Pb, Bi and Po, the cohesive energy is too high.", "The states at the Fermi level are averaged over about 0.1 eV.", "A label such as Sr1 counts that element's sites, in the structure's order.", "Our list of phases has no other structure of this formula, so none was compared."], "values": {"formation_energy_eV_per_atom": -1.319, "energy_above_hull_meV_per_atom": 75, "cohesive_energy_eV_per_atom": 4.13, "band_gap_eV": 0.0, "states_at_fermi_level_per_eV_per_atom": 0.16, "unenhanced_sommerfeld_coefficient_mJ_per_K2_per_mol_of_atoms": 0.37, "density_g_per_cm3": 4.8, "volume_Å3_per_atom": 25.5, "magnetic_order": "none", "formation_energy_with_spin_orbit_eV_per_atom": -1.288, "band_gap_with_spin_orbit_eV": 0.0, "states_at_fermi_level_with_spin_orbit_per_eV_per_atom": 0.19, "dimensions_of_bonding": 3, "is_polar": true, "nearest_neighbours_Å": {"Sn–S": 2.43, "Bi–S": 2.59, "Sr–S": 3.02}, "neighbours": {"Sr1": "8 S at 3.02 to 3.32 Å", "Sr2": "8 S at 3.10 to 3.43 Å", "Bi": "6 S at 2.59 to 3.10 Å [BiS₆ octahedron, uneven bonds, angles 81 to 102°]", "Sn": "4 S (1 at 2.43, 2 at 2.47 and 1 at 2.56 Å) [SnS₄, with angles of 89, 105, 113 and 125°]", "S1": "2 Sn at 2.47 Å (125° apart), 1 Bi at 3.10 Å and 2 Sr at 3.16 and 3.43 Å", "S2": "2 Bi at 2.82 Å and 3 Sr (1 at 3.02 and 2 at 3.16 Å)", "S3": "1 Sn at 2.56 Å, 2 Bi at 2.97 Å and 3 Sr (2 at 3.32 and 1 at 3.39 Å)", "S4": "1 Bi at 2.59 Å and 4 Sr (2 at 3.11 and 2 at 3.16 Å)", "S5": "1 Sn at 2.43 Å and 4 Sr (2 at 3.10 and 2 at 3.16 Å)"}, "shortest_distances_of_other_pairs_Å": {"Bi–Sn": 3.74, "Sr–Bi": 3.78}, "lowest_mixture_of_other_formulas": [{"formula": "Sr4Bi6S13", "space_group": "P2_1/m", "share_of_atoms": 0.426, "formation_energy_eV_per_atom": -1.178, "structure_is_by_analogy": true}, {"formula": "SrSnS3", "space_group": "Pnma", "share_of_atoms": 0.278, "formation_energy_eV_per_atom": -1.339, "structure_is_from": "the Materials Project"}, {"formula": "SrSnS2", "space_group": "P2_1/c", "share_of_atoms": 0.222, "formation_energy_eV_per_atom": -1.512, "structure_is_by_analogy": true}, {"formula": "SrS", "space_group": "Fm-3m", "share_of_atoms": 0.074, "formation_energy_eV_per_atom": -2.489, "structure_is_from": "the Materials Project"}], "energy_above_that_mixture_meV_per_atom": 75}, "structure": {"cell": {"a": 4.372, "b": 17.597, "c": 11.935}, "sites": [["Sr", "4a", 0, 0.1117, 0], ["Sr", "4a", 0, 0.1264, 0.3738], ["Bi", "4a", 0, 0.2184, 0.6599], ["Sn", "4a", 0, 0.4476, 0.229], ["S", "4a", 0, 0.0429, 0.6338], ["S", "4a", 0, 0.2833, 0.0105], ["S", "4a", 0, 0.3159, 0.3205], ["S", "4a", 0, 0.3648, 0.6825], ["S", "4a", 0, 0.4955, 0.9146]], "relaxed_in": "r²SCAN+rVV10", "before_relaxation": {"source": "a calculated one from the Alexandria database", "space_group": "Cmc2_1", "cell": {"a": 4.383, "b": 17.862, "c": 12.161}, "sites": [["Sr", "4a", 0, 0.113, 0], ["Sr", "4a", 0, 0.1269, 0.3705], ["Bi", "4a", 0, 0.2173, 0.6563], ["Sn", "4a", 0, 0.4467, 0.2292], ["S", "4a", 0, 0.0422, 0.6329], ["S", "4a", 0, 0.2832, 0.0093], ["S", "4a", 0, 0.3171, 0.3174], ["S", "4a", 0, 0.3634, 0.6809], ["S", "4a", 0, 0.4953, 0.9111]]}}, "notes_on_the_results": {"notes": ["Through its 8 S, Sr1 shares faces with 3 Sr, edges with 3 Sr, 3 Bi and 2 Sn, and corners with 4 Sr, 3 Bi and 2 Sn. Through its 8 S, Sr2 shares faces with 3 Sr and 1 Bi, edges with 3 Sr and 2 Bi, and corners with 4 Sr, 2 Bi and 5 Sn. Through its 6 S, Bi shares a face with 1 Sr, edges with 5 Sr, 2 Bi and 2 Sn, and corners with 5 Sr. Through its 4 S, Sn shares edges with 2 Sr and 2 Bi, and corners with 7 Sr and 2 Sn (Sn–S–Sn 125°).", "The formation energy is relative to fcc Sr (ferromagnetic in r²SCAN+rVV10, unlike the real metal; the moments lower that metal by about 8 meV per Sr atom), rhombohedral Bi, grey Sn and orthorhombic S₈.", "No moments survive from a start with parallel spins."], "on_the_method": {"known_error": "On compounds with a large volume per atom in our tests, it missed measured formation enthalpies by 0.06 eV per atom and volumes by 1.7% on average. Its competing phases and elements may have used any of our builds. Put on one zero, their energies agreed within 0.13 meV per atom in nine of ten, but about one magnetic run in fifty ended in another state."}}, "run_times": {"relaxation_and_ground_state": ["The learned potential PET-MAD, first guess at the structure, which DFT may not use (18 atoms): 18 s on 4 vCPUs (AMD EPYC).", "r²SCAN+rVV10 single point (18 atoms, 24 k-points, spin-polarised): 30 s on 4 vCPUs (Intel Xeon).", "r²SCAN+rVV10 single point, 3 runs (18 atoms): from 13 s (80 k-points, light settings) to 14 s (80 k-points, spin-polarised, light settings) on 16 vCPUs, summing to 41 s.", "r²SCAN+rVV10 relaxation (18 atoms, 120 k-points, 6 steps): 20 s on 16 vCPUs (AMD EPYC).", "r²SCAN+rVV10 single point with band energies (18 atoms, 120 k-points, bands at 118 k-points): 22 s on 16 vCPUs (AMD EPYC).", "r²SCAN+rVV10 single point with density of states (18 atoms, 60 k-points, 480-point k-mesh for the density of states): 19 s on 16 vCPUs (AMD EPYC).", "r²SCAN+rVV10+SOC single point with density of states (18 atoms, 60 k-points, 480-point k-mesh for the density of states): 2.9 min on 16 vCPUs (Intel Xeon).", "Together these used 77 vCPU-minutes."]}}